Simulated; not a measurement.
{"molecule": "SbS", "what": "The cross section and rate for the ionisation of antimony monosulfide by electrons, with its polarisability, in the gas", "formula": "SSb", "about": "Each species is calculated as one molecule in vacuum, in its lowest form found. Molecules are chosen to fill series, and some have never been made.", "series": ["The ions of MS, in the gas"], "method": {"structure": "The lowest form found of the neutral, a doublet, from starts that the learned potential OrbMol-v2 proposed. It was relaxed in ωB97X-D3(BJ), in PySCF.", "cross_section": "The binary-encounter-Bethe (BEB) model of Kim and Rudd (Phys. Rev. A 50, 3954), a formula with no fitted constant, on the binding and kinetic energies of Hartree–Fock orbitals from PySCF 2.15.1. Those are in def2-TZVP. The level with the largest share (93%) of the orbital that ωB97X-D3(BJ)'s ion lacks is moved to ωB97M-V's vertical ionisation energy, as is any that lies above that, and the others keep Hartree–Fock's energies, which are often too deep. The rates depend strongly on those levels, so they're rougher than the peak. It's the total over all the ions that a collision gives, but leaves out excitation followed by autoionisation. Orbitals of like energies are listed together. Atoms beyond Ne have that basis uncontracted, and SBKJC core potentials, after Huo and Kim (Chem. Phys. Lett. 319, 576). Ionisation from those cores is left out.", "on_G₀W₀'s_levels": "The same sum, on ωB97X-D3(BJ)'s orbitals in that basis, with their binding energies from PySCF's G₀W₀ (density-fitted, by analytic continuation), and with no level moved. Each estimates a band of the photoelectron spectrum, without spin–orbit coupling, though beyond about 20 eV a real band often breaks up into satellites. Levels that DFT puts deeper than 40 eV only keep DFT's energies, and are marked so. A level's make-up is Löwdin's, in the free atoms' orbitals. Each spin has levels of its own, which only roughly stand for the ion's multiplets.", "dipole_and_polarisability": "ωB97M-V without its VV10 term, in PySCF, with all electrons in x2c-TZVPPall and diffuse functions. The polarisability is the electronic part alone, from the dipole in small static fields."}, "checks_against_measurements": ["On 13 measured peak cross sections of main-group molecules (etchants, CO2 and halides of Si, Ga, Ge and Sn), BEB on Hartree–Fock's levels is off by a mean of 1.54 Å² (20.6%), and it misses the limits that were set beforehand (20% in values, 50% in their differences, and 85% of those with the right sign). Its mean signed error is -9.8%, and its largest is 3.71 Å². Its differences between related molecules are 38% off, and 10 of the 11 that are clearly not zero have the right sign. On those 13, BEB on G₀W₀'s levels is off by 22.7%, and misses the limits too. On 7 more (alcohols, oxides of nitrogen and C2H2), which are too few to judge, the two are off by 12.5% and 20.6%, or 16.1% and 19.5% with a rough value for SiMe4.", "The rates, and the cross sections away from the peak, aren't checked.", "On 240 measured photoelectron bands up to 20 eV, of 50 small closed-shell molecules with no metal (matched in order), G₀W₀ is off by a mean of 0.24 eV (1.6%) and at most 1.0 eV, which passes the limit of 3% that was set beforehand. On 58 measured first bands of closed shells, many with heavy atoms, G₀W₀ is off by a mean of 0.15 eV (1.3%) and at most 0.5 eV, which passes the limit of 3% that was set beforehand. Radicals' aren't checked.", "On 16 measured polarisabilities (of hydrides, halides, three metallocenes and OsO4), ωB97M-V is off by a mean of 0.31 Å³ (3.6%), which passes the limit of 6% that was set beforehand, as do its trends. It had no case like this one, so this counts as unchecked."], "vertical_ionisation_energy_eV": {"ωB97M-V": 7.79, "PBE0-D3(BJ)": 7.82, "r²SCAN-D4": 7.81, "B2GP-PLYP-D3(BJ)": 7.56, "CCSD(T)": 7.58}, "Hartree–Fock_orbitals_[binding_eV,kinetic_eV,electrons]": [[7.9, 13.5, 1, "moved to the ionisation energy"], [9.5, 11.1, 1], [10.0, 15.3, 1], [10.9, 15.4, 1], [11.4, 16.0, 1], [11.8, 15.4, 1], [11.8, 17.3, 1], [16.8, 11.1, 1], [17.9, 10.5, 1], [24.8, 10.2, 1], [26.4, 10.9, 1]], "BEB_cross_section_Å²": {"8 eV": 0.0388, "10 eV": 0.483, "12 eV": 1.4, "15 eV": 3.15, "20 eV": 5.31, "30 eV": 7.65, "50 eV": 8.79, "70 eV": 8.53, "100 eV": 7.71, "200 eV": 5.51, "500 eV": 2.99, "1000 eV": 1.75}, "its_peak": {"eV": 52, "Å²": 8.79}, "BEB_rate_coefficient_for_Maxwellian_electrons_m³_per_s": {"kT = 2 eV": {"value": 7.3e-16, "with_the_methods'_highest_and_lowest_ionisation_energies": [7.2e-16, 8e-16]}, "kT = 3 eV": {"value": 4.3e-15, "with_the_methods'_highest_and_lowest_ionisation_energies": [4.3e-15, 4.6e-15]}, "kT = 5 eV": {"value": 2.1e-14, "with_the_methods'_highest_and_lowest_ionisation_energies": [2.1e-14, 2.2e-14]}, "kT = 10 eV": {"value": 8.4e-14, "with_the_methods'_highest_and_lowest_ionisation_energies": [8.4e-14, 8.6e-14]}}, "on_G₀W₀'s_levels": {"G₀W₀_levels_[binding_eV,kinetic_eV,electrons,make-up]": [[7.6, 14.4, 1, "65% Sb 5p, 34% S 3p"], [9.8, 14.9, 1, "74% S 3p, 24% Sb 5p"], [10.3, 14.6, 2, "70% S 3p, 29% Sb 5p"], [10.7, 15.2, 2, "58% S 3p, 32% Sb 5p"], [11.1, 16.2, 1, "53% S 3p, 30% Sb 5p"], [15.7, 10.9, 1, "59% Sb 5s"], [16.5, 10.7, 1, "61% Sb 5s, 20% S 3s"], [21.6, 10.3, 2, "68% S 3s, 20% Sb 5s"]], "BEB_cross_section_Å²": {"8 eV": 0.0756, "10 eV": 0.496, "12 eV": 1.62, "15 eV": 3.45, "20 eV": 5.79, "30 eV": 8.34, "50 eV": 9.49, "70 eV": 9.17, "100 eV": 8.25, "200 eV": 5.87, "500 eV": 3.17, "1000 eV": 1.85}, "its_peak": {"eV": 51, "Å²": 9.49}, "BEB_rate_coefficient_for_Maxwellian_electrons_m³_per_s": {"kT = 2 eV": 8.1e-16, "kT = 3 eV": 4.8e-15, "kT = 5 eV": 2.3e-14, "kT = 10 eV": 9.2e-14}, "agreement": "Its first level, at 7.61 eV, is within 1% of ωB97M-V's vertical ionisation energy without its spin–orbit shift. Its peak is 8% above that on Hartree–Fock's levels, and its rate at kT = 3 eV is 10% above theirs."}, "in_ωB97M-V": {"dipole_moment_D": 2.44, "mean_polarisability_Å³": 9.49}, "atoms_in_ωB97X-D3(BJ)_Å": "Sb 0.000 0.000 0.000; S -1.978 -0.679 0.618", "run_times": ["ωB97X-D3(BJ) relaxations of a neutral species, with its vibrations, and its single points in four functionals and with spin–orbit coupling, and its ions at that structure, its Hartree–Fock orbitals and its dipole in small fields, in PySCF (2 atoms): 150 s on 4 vCPUs (AMD EPYC).", "ωB97X-D3(BJ) single points of a neutral and its cation, with the neutral's Hartree–Fock orbitals and G0W0 levels, in PySCF (2 atoms): 21 s on 4 vCPUs (AMD EPYC)."]}